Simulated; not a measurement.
{"formula": "C3H4KN7O", "space_group": "P2_1", "property": "surface energy and band edges", "of": {"face": "(1 0 -1)", "termination": "half a plane of H, with CN2 at 0.13 Å beneath it as cut"}, "method": {"name": "r²SCAN+rVV10 on a slab, with HSE06 for the band edges that are marked so", "program": "dft", "known_error": "In our tests on ten faces, ionisation energies were on average 0.4 eV off in HSE06 and 0.8 in r²SCAN, and up to 1.1 and 1.7 too low (MgO), and seven faces' affinities 0.3 and 0.4 eV off on average, and up to 0.9 and 1.2; the surface energy is untested."}, "notes": ["The band edges are the crystal's own, and leave out the face's states in the gap.", "Layers, chains or molecules can stay where the learned potential left them, with forces under the limit, so the outer atoms' moves are unsure.", "The cut leaves half of one plane on each side, and a face that ends in a whole plane can have very different values.", "The cut breaks 4.0 K–N (2.97 to 3.02 Å) and 2.0 K–O (2.81 Å) bonds per nm², besides 2.0 H···N (1.90 Å) hydrogen bonds, for the two new faces together.", "The slab is bare and stoichiometric. A learned potential (PET-OMat) chose its cut and starting positions, from which r²SCAN+rVV10 relaxed it, with its middle held. A reconstruction may have been missed.", "The remaining notes are on the crystal's structure and ground state.", "The gap in r²SCAN+rVV10 is typically 20 to 30% too narrow, by our tests."], "structure": {"cell": {"a": 3.61, "b": 12.369, "c": 7.589, "beta": 94.21}, "sites": [["K", "2a", 0.0134, 0, 0.165], ["C", "2a", 0.2068, 0.7942, 0.8429], ["C", "2a", 0.3597, 0.142, 0.8106], ["C", "2a", 0.3934, 0.7506, 0.0027], ["O", "2a", 0.4762, 0.5459, 0.5735], ["N", "2a", 0.038, 0.3092, 0.4167], ["N", "2a", 0.0788, 0.4017, 0.3354], ["N", "2a", 0.0725, 0.895, 0.8292], ["N", "2a", 0.1398, 0.739, 0.6923], ["N", "2a", 0.3669, 0.2399, 0.738], ["N", "2a", 0.4906, 0.6449, 0.024], ["N", "2a", 0.4778, 0.8116, 0.1445], ["H", "2a", 0.2544, 0.2661, 0.6133], ["H", "2a", 0.2491, 0.0714, 0.7418], ["H", "2a", 0.3308, 0.5062, 0.4805], ["H", "2a", 0.3495, 0.6145, 0.5917]], "relaxed_in": "r²SCAN+rVV10", "starting_structure": "a measured one from the Crystallography Open Database", "slab": {"atoms": 192, "thickness_A": 20.1, "surface_cell": {"a": 8.16, "b": 12.37, "gamma": 90.0}}}, "values": {"surface_energy_J_per_m2": 0.21, "ionisation_energy_eV": 6.37, "electron_affinity_eV": 2.02, "ionisation_energy_hse06_eV": 6.82, "electron_affinity_hse06_eV": 1.56, "gap_at_face_eV": 4.08, "filled_surface_states_above_valence_top_eV": 0.27, "tensile_surface_stress_averaged_over_directions_N_per_m": 0.0, "outer_atoms_move_out_from_slab_middle_A": {"H": -0.03}}, "ground_state": {"method": "r²SCAN+rVV10", "program": "dft", "energy_above_hull_meV_per_atom": 187, "magnetic_order": "none"}, "notes_on_the_results": {"notes": ["Another cut of this face gives 0.23 J/m²."]}, "run_times": {"this_property": ["The learned potential PET-OMat, first guess at the structure, which DFT may not use (32 atoms): 16 s on 4 vCPUs (AMD EPYC).", "The learned potential PET-OMat, screening and relaxations of candidate slabs, 5 runs (at most 128 atoms): from 5.5 min (1 face) to 21 min (13 faces) on 16 vCPUs, summing to 46 min.", "r²SCAN+rVV10 single point, 28 runs: from 10 s (32 atoms, 54 k-points) to 13 min (192 atoms, 35 k-points, cell with vacuum) on 16 vCPUs, summing to 55 min.", "r²SCAN+rVV10 relaxation in a fixed cell, 10 runs (cell with vacuum): from 93 s (64 atoms, 10 k-points, 13 steps) to 7.4 min (192 atoms, 6 k-points, 8 steps) on 16 vCPUs, summing to 32 min.", "r²SCAN+rVV10 single point with band energies, 5 runs (cell with vacuum): from 46 s (96 atoms, 12 k-points, bands at 21 k-points) to 5.8 min (192 atoms, 6 k-points, bands at 14 k-points) on 16 vCPUs (Intel Xeon), summing to 17 min.", "r²SCAN+rVV10 single point with band energies, 2 runs (32 atoms, bands at 1 k-point): 26 s (20 k-points) and 29 s (24 k-points) on 4 vCPUs (Intel Xeon).", "HSE06 single point with band energies (32 atoms, 20 k-points, bands at 2 k-points): 34 s on 16 vCPUs (AMD EPYC).", "HSE06 single point, 5 runs (cell with vacuum): from 59 s (64 atoms, 4 k-points) to 2.3 min (128 atoms, 2 k-points) on 16 vCPUs, summing to 8.2 min.", "Together these used 42 vCPU-hours.", "These runs were for 9 cuts of its faces together."]}}